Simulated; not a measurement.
{"formula": "FeCu3", "space_group": "R-3m", "property": "relaxed structure and formation energy", "method": {"name": "r²SCAN", "program": "dft", "known_error": "On magnetic metals in our tests, it missed measured formation enthalpies by 0.08 eV per atom and volumes by 2% on average. Its competing phases and elements may have used any of our builds. Put on one zero, their energies agreed within 0.13 meV per atom in nine of ten, but about one magnetic run in fifty ended in another state."}, "notes": ["A learned potential took the relaxation's first steps, and DFT finished it. No distortion of lower symmetry was looked for, except any that an order of spins or orbitals brings, so the crystal may be unstable against one.", "The hull is built from a list of measured and predicted phases of these elements, in the same method. Most of those were relaxed by a learned potential and then loosely by DFT, which in a few left the potential's cell as it was.", "In our tests the cohesive energies of 22 transition metals missed by 0.4 eV per atom on average, and a compound carries its elements' errors in proportion.", "The states at the Fermi level are averaged over about 0.1 eV.", "A label such as Cu1 counts that element's sites, in the structure's order.", "The formation energy is relative to ferromagnetic bcc Fe and fcc Cu.", "r²SCAN puts the magnetic metals Cr, Fe and Co too low in energy beside many of their compounds, so one that has been made can seem unstable, most of all where that element is among its competing phases. In our tests, the formation energies of CoSb, Co₂P, Zr₂Co, HfCo₂, FeGe, FeSi and Cr₃Si lay about 0.1 to 0.2 eV per atom above measured ones, but those of Pt's alloys with Cr or Fe (CrPt₃, FePt, FePt₃ and Fe₃Pt) lay about as far below.", "r²SCAN can give a metal moments that are too large, or that the real one lacks, and can choose the wrong order."], "structure": {"cell": {"a": 2.531, "c": 25.144}, "sites": [["Fe", "3a", 0, 0, 0], ["Cu", "3b", 0, 0, 0.5], ["Cu", "6c", 0, 0, 0.249]], "relaxed_in": "r²SCAN", "before_relaxation": {"source": "a calculated one from the Alexandria database", "space_group": "R-3m", "cell": {"a": 2.555, "c": 25.279}, "sites": [["Fe", "3a", 0, 0, 0], ["Cu", "3b", 0, 0, 0.5], ["Cu", "6c", 0, 0, 0.2496]]}}, "values": {"formation_energy_eV_per_atom": 0.087, "energy_above_hull_meV_per_atom": 87, "cohesive_energy_eV_per_atom": 4.0, "band_gap_eV": 0.0, "states_at_fermi_level_per_eV_per_atom": 0.45, "unenhanced_sommerfeld_coefficient_mJ_per_K2_per_mol_of_atoms": 1.06, "density_g_per_cm3": 8.8, "volume_Å3_per_atom": 11.63, "magnetic_order": "ferromagnetic", "kind_of_order_is_decided_in_this_method": true, "net_moment_μB_per_formula_unit": 2.84, "dimensions_of_bonding": 3, "is_polar": false, "nearest_neighbours_Å": {"Cu–Cu": 2.53, "Fe–Fe": 2.53}, "neighbours": {"Fe": "6 Fe at 2.53 Å and 6 Cu at 2.57 Å [cuboctahedron]", "Cu1": "12 Cu at 2.53 Å [cuboctahedron]", "Cu2": "9 Cu at 2.53 Å and 3 Fe at 2.57 Å [cuboctahedron]"}, "lowest_mixture_of_other_formulas": [{"formula": "Cu", "share_of_atoms": 0.75}, {"formula": "Fe", "share_of_atoms": 0.25}], "energy_above_that_mixture_meV_per_atom": 87}, "notes_on_the_results": {"notes": ["Another structure of this formula, one from the Materials Project in space group Cmmm, lies 15 meV per atom above the crystal."]}, "run_times": {"relaxation_and_ground_state": ["The learned potential PET-OMat, first guess at the structure, which DFT may not use (4 atoms): 10 s on 4 vCPUs (AMD EPYC).", "r²SCAN single point, 8 runs: from 8 s (4 atoms, 196 k-points, spin-polarised) to 40 s (8 atoms, 392 k-points, spin-polarised, light settings) on 4 vCPUs (Intel Xeon), summing to 2.6 min.", "r²SCAN single point, 5 runs (spin-polarised): from 29 s (8 atoms, 1,120 k-points) to 59 s (16 atoms, 400 k-points, light settings) on 16 vCPUs, summing to 3.5 min.", "r²SCAN relaxation (4 atoms, 1,024 k-points, spin-polarised, 5 steps): 25 s on 4 vCPUs (Intel Xeon).", "r²SCAN relaxation, 3 runs (spin-polarised, 6 steps): from 28 s (8 atoms, 450 k-points) to 33 s (4 atoms, 5,400 k-points) on 16 vCPUs (Intel Xeon), summing to 90 s.", "r²SCAN single point with band energies (4 atoms, 5,400 k-points, bands at 495 k-points, spin-polarised): 22 s on 16 vCPUs (Intel Xeon).", "Together these used 98 vCPU-minutes."]}}